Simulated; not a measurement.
{"material": "Sc5Pd4Si6", "space_group": "Immm (71)", "method": "Plane-wave PAW DFT in our DFT code, on a perfect, fully ordered crystal, which may really be disordered, or stable only at another pressure or temperature. The main method, r²SCAN, relaxed it at 0 K within its space group, and searched its primitive cell for a lower electronic or magnetic state. Its Fermi surface is in r²SCAN, PBEsol, LAK (the meta-GGA of Lebeda, Aschebrock and Kümmel), HSE06 and r²SCAN with spin–orbit coupling, all from that structure and any moments, with no further search. Spin–orbit coupling is left out unless it's named. The interpolated bands were cut into sheets at a row of energies, for a thermal mean at 295 K, and Chambers's formula was summed over the electrons' semiclassical orbits on them, without magnetic breakdown. Except in any section on phonons, the scattering isn't calculated. Every state is assumed to have either the same mean free path λ or the same relaxation time, whose size then cancels from the weak-field Hall coefficient. In PBEsol and r²SCAN with spin–orbit coupling the sheets are the program's coarser ones, since the run with the usual ones failed. The Hall tensors for assumed scattering in PBEsol and r²SCAN with spin–orbit coupling, at 295 K, and any bands' parts of them, come instead from further runs, in which our own code summed the weak-field limit of Chambers's formula over the sheets' triangles, with no orbits. Those sheets were cut at the usual accuracy, though in PBEsol and r²SCAN with spin–orbit coupling without the program's optional refinement.", "definitions": "The Hall tensor R is that of E = (R B) × J, and is negative for electrons. Its mean is a third of its trace. The Hall density is 1/|eR|, from that mean, and counts the carriers only for a single round pocket. ρλ is the resistivity times an equal path, and its mean is that of the mean conductivity. The Hall mobility is the size of the mean R over the mean resistivity, so in an anisotropic metal it mixes directions. It's left out where the anisotropy is extreme, or puts it above the mobility for every choice of axes. The ballistic conductance is per area of the named plane. x lies along a, y in the plane of a and b, and z at right angles to both.", "tests": "Our tests, as shares of a Hall tensor's largest component (or of 0.5e-10 m³/C, if that is more), for assumed scattering: in the main method, finer meshes and sheets moved about 4,000 metals' tensors at 0 K by a median 0.3%, about one in 100 by over 10%, and the worst by 56%. Our own sum over the triangles stands in for the orbits where the usual sheets failed, where ρλ differs over tenfold between directions, or where the tensors at 0 and 295 K lie very far apart. In PBEsol, VASP with BoltzTraP2 repeated 131 cells of up to 8 atoms within a median 2.5% for equal paths and 5% for equal times, though a tenth were over about 20% off, and the worst 73%. The finer settings moved the mean transverse magnetoresistance at 100 T nm by a median 0.3% of itself and up to 20%, where it's over 0.001%. HSE06's k-mesh is twice as coarse as the others', and neither it nor the phonons' meshes were tested.", "lab_check": "Our Hall coefficients missed their lab check, which was fixed beforehand for equal paths. In 15 nonmagnetic compounds at room temperature, two of them silicides and none an aluminide, the main method's differed from the measured ones by a median 59%, with one sign wrong, and 5 of 14 elements' signs were wrong too. For equal times the compounds' differed by 57%, with no sign wrong. With the phonons' own scattering they differed by 39%, with no sign wrong, in the 14 that gave a value. Most of the measurements are of films or were read off figures, and three doubtful ones were left out. Other studies of three of our worst misses, which we looked for only afterwards, differ from those used by up to tenfold and lie nearer to ours, so these figures may overstate our errors up to twofold.", "doubts": ["Some of these results are doubtful; see the notes after them."], "with_the_phonons'_scattering": "Its phonons weren't calculated, so its stability is unchecked too.", "Hall_coefficient_at_295_K_for_assumed_scattering_1e-10_m3_C": {"r²SCAN": {"equal_mean_free_paths": {"field along a": -8.44, "field along b": 5.22, "field along c": 12.5, "mean": 3.08}, "equal_relaxation_times": {"field along a": -10.1, "field along b": 13.5, "field along c": 17.4, "mean": 6.9}}, "PBEsol": {"equal_mean_free_paths": {"field along a": -8.69, "field along b": 4.22, "field along c": 14.2, "mean": 3.24}, "equal_relaxation_times": {"field along a": -9.1, "field along b": 11.9, "field along c": 17.6, "mean": 6.79}}, "LAK": {"equal_mean_free_paths": {"field along a": -9.22, "field along b": 5.24, "field along c": 12.1, "mean": 2.7}, "equal_relaxation_times": {"field along a": -9.99, "field along b": 14.0, "field along c": 17.5, "mean": 7.17}}, "HSE06": {"equal_mean_free_paths": {"field along a": -4.36, "field along b": 9.03, "field along c": 10.3, "mean": 5.01}, "equal_relaxation_times": {"field along a": -6.97, "field along b": 16.7, "field along c": 18.1, "mean": 9.26}}, "r²SCAN with spin–orbit coupling": {"equal_mean_free_paths": {"field along a": -6.29, "field along b": 5.58, "field along c": 11.8, "mean": 3.7}, "equal_relaxation_times": {"field along a": -9.37, "field along b": 14.0, "field along c": 17.9, "mean": 7.51}}}, "its_mean_for_equal_paths": {"sign": "All 5 methods with a value have it positive, though they share that assumption.", "range_across_methods_1e-10_m3_C": 2.31, "as_percent_of_their_mean_size": 65.0}, "from_that_mean": {"r²SCAN": {"sign": "as of holes", "Hall_density_1e22_per_cm3": 2.02, "Hall_density_per_atom": 0.336, "Hall_mobility_for_each_nm_of_path_cm2_V_s": 0.857}, "PBEsol": {"sign": "as of holes", "Hall_density_1e22_per_cm3": 1.93, "Hall_density_per_atom": 0.32, "Hall_mobility_for_each_nm_of_path_cm2_V_s": 0.902}, "LAK": {"sign": "as of holes", "Hall_density_1e22_per_cm3": 2.31, "Hall_density_per_atom": 0.383, "Hall_mobility_for_each_nm_of_path_cm2_V_s": 0.746}, "HSE06": {"sign": "as of holes", "Hall_density_1e22_per_cm3": 1.25, "Hall_density_per_atom": 0.207, "Hall_mobility_for_each_nm_of_path_cm2_V_s": 1.3}, "r²SCAN with spin–orbit coupling": {"sign": "as of holes", "Hall_density_1e22_per_cm3": 1.69, "Hall_density_per_atom": 0.28, "Hall_mobility_for_each_nm_of_path_cm2_V_s": 1.0}}, "by_band_in_r²SCAN_for_equal_paths": {"about": "The bands near the Fermi level, upwards in energy, but for those with next to no part. Two that a screw axis sticks together on a face of the zone count as one.", "bands": [{"percent_of_the_conductivity": 0.1, "part_of_the_mean_Hall_coefficient_1e-10_m3_C": 0.155}, {"percent_of_the_conductivity": 46.7, "part_of_the_mean_Hall_coefficient_1e-10_m3_C": 11.7}, {"percent_of_the_conductivity": 53.1, "part_of_the_mean_Hall_coefficient_1e-10_m3_C": -8.63}, {"percent_of_the_conductivity": 0.1, "part_of_the_mean_Hall_coefficient_1e-10_m3_C": -0.186}]}, "magnetoresistance": {"about": "The rise of the resistivity in a field, in % and to no finer than 0.001, for equal paths. It depends only on the field times the path. A mean is over fields and currents along x, y and z. These values have no lab check.", "transverse_mean": {"r²SCAN": {"100 T nm": 3.9, "1000 T nm": 83.0}, "PBEsol": {"100 T nm": 3.3, "1000 T nm": 81.0}, "LAK": {"100 T nm": 3.8, "1000 T nm": 85.0}, "HSE06": {"100 T nm": 4.2, "1000 T nm": 85.0}, "r²SCAN with spin–orbit coupling": {"100 T nm": 3.5, "1000 T nm": 84.0}}, "longitudinal_mean": {"r²SCAN": {"100 T nm": 2.0, "1000 T nm": 34.0}, "PBEsol": {"100 T nm": 1.5, "1000 T nm": 28.0}, "LAK": {"100 T nm": 1.9, "1000 T nm": 33.0}, "HSE06": {"100 T nm": 2.3, "1000 T nm": 37.0}, "r²SCAN with spin–orbit coupling": {"100 T nm": 1.7, "1000 T nm": 32.0}}, "in_r²SCAN_at_100_T_nm": {"field along x": {"current along x": 0.8, "current along y": 3.1, "current along z": 2.9}, "field along y": {"current along x": 2.1, "current along y": 2.7, "current along z": 4.3}, "field along z": {"current along x": 2.8, "current along y": 7.9, "current along z": 2.4}}}, "Fermi_surface": {"r²SCAN": {"rho_lambda_1e-16_ohm_m2": {"along a": 23.6, "along b": 40.3, "along c": 61.7, "mean": 36.0}, "mean_speed_1e5_m_s": 3.68, "ballistic_conductance_1e15_S_m2": {"(001)": 0.138, "(100)": 0.271, "(010)": 0.193, "(110)": 0.259, "(101)": 0.263, "(011)": 0.18, "(111)": 0.253}}, "PBEsol": {"rho_lambda_1e-16_ohm_m2": {"along a": 22.9, "along b": 40.2, "along c": 66.3, "mean": 35.9}, "mean_speed_1e5_m_s": 3.39, "ballistic_conductance_1e15_S_m2": {"(001)": 0.133, "(100)": 0.276, "(010)": 0.192, "(110)": 0.264, "(101)": 0.268, "(011)": 0.178, "(111)": 0.258}}, "LAK": {"rho_lambda_1e-16_ohm_m2": {"along a": 23.0, "along b": 42.6, "along c": 62.9, "mean": 36.2}, "mean_speed_1e5_m_s": 3.77, "ballistic_conductance_1e15_S_m2": {"(001)": 0.137, "(100)": 0.276, "(010)": 0.186, "(110)": 0.262, "(101)": 0.268, "(011)": 0.175, "(111)": 0.256}}, "HSE06": {"rho_lambda_1e-16_ohm_m2": {"along a": 25.0, "along b": 46.4, "along c": 60.6, "mean": 38.4}, "mean_speed_1e5_m_s": 4.57, "ballistic_conductance_1e15_S_m2": {"(001)": 0.136, "(100)": 0.256, "(010)": 0.175, "(110)": 0.244, "(101)": 0.249, "(011)": 0.166, "(111)": 0.239}}, "r²SCAN with spin–orbit coupling": {"rho_lambda_1e-16_ohm_m2": {"along a": 23.8, "along b": 42.7, "along c": 63.5, "mean": 36.9}, "mean_speed_1e5_m_s": 3.61, "ballistic_conductance_1e15_S_m2": {"(001)": 0.135, "(100)": 0.268, "(010)": 0.184, "(110)": 0.255, "(101)": 0.26, "(011)": 0.173, "(111)": 0.249}}}, "at_0_K": {"Hall_coefficient_1e-10_m3_C": {"r²SCAN": {"equal_mean_free_paths": {"field along a": -12.7, "field along b": 5.24, "field along c": 16.9, "mean": 3.16}, "equal_relaxation_times": {"field along a": -9.81, "field along b": 14.7, "field along c": 18.8, "mean": 7.89}}}, "largest_change_of_a_component_with_finer_meshes_and_sheets_in_r²SCAN": {"equal_mean_free_paths": {"1e-10_m3_C": 0.021, "percent_of_the_largest_component": 0.1}, "equal_relaxation_times": {"1e-10_m3_C": 0.034, "percent_of_the_largest_component": 0.2}}}, "copper_calculated_likewise": {"Hall_coefficient_at_295_K_1e-10_m3_C": {"with_the_phonons'_scattering": {"r²SCAN": -0.399, "PBEsol": -0.389, "RPBE": -0.477}, "equal_mean_free_paths": {"r²SCAN": -0.357, "PBEsol": -0.358, "LAK": -0.35, "HSE06": -0.375}, "equal_relaxation_times": {"r²SCAN": -0.452, "PBEsol": -0.453, "LAK": -0.444, "HSE06": -0.472}}, "transverse_magnetoresistance_at_100_T_nm_percent": {"r²SCAN": 0.027, "PBEsol": 0.027, "LAK": 0.027, "HSE06": 0.028}}, "structure_in_r²SCAN": {"conventional_cell": {"lengths_A": [3.9826, 9.4636, 13.2098], "angles_deg": [90.0, 90.0, 90.0]}, "primitive_vectors_A": [[-1.9913, 4.7318, 6.6049], [1.9913, -4.7318, 6.6049], [1.9913, 4.7318, -6.6049]], "fractional_sites": [["Sc", 0.0, 0.0, 0.0], ["Sc", 0.6713, 0.5, 0.1713], ["Sc", 0.3287, 0.5, 0.8287], ["Sc", 0.2725, 0.2725, 0.0], ["Sc", 0.7275, 0.7275, 0.0], ["Pd", 0.4361, 0.1687, 0.2673], ["Pd", 0.9014, 0.1687, 0.7327], ["Pd", 0.0986, 0.8313, 0.2673], ["Pd", 0.5639, 0.8313, 0.7327], ["Si", 0.4114, 0.9114, 0.5], ["Si", 0.5886, 0.0886, 0.5], ["Si", 0.7293, 0.3532, 0.3761], ["Si", 0.9771, 0.3532, 0.6239], ["Si", 0.0229, 0.6468, 0.3761], ["Si", 0.2707, 0.6468, 0.6239]]}, "notes_on_the_results": {"doubts": ["In HSE06 the program warned of a possible lower state, with a gap or unpaired spins, though true metals can get that warning too. None was searched for.", "In r²SCAN its bands' parts of the mean Hall coefficient for equal paths nearly cancel, so unequal scattering could change even its sign.", "In r²SCAN its ρλ differs 2.6-fold between directions, so a polycrystal's Hall coefficient can lie far from this mean."]}, "run_times": ["relaxation of the crystal in our DFT code, with no result as it ran out of memory: 869 s on 32 vCPUs (AMD EPYC).", "r²SCAN relaxation of the crystal, with a search for lower electronic states, in our DFT code (15 atoms): 134 s on one H100.", "r²SCAN Fermi sheets at 295 K, with their orbits in a magnetic field, in our DFT code (15 atoms): 422 s on 16 vCPUs (AMD EPYC).", "r²SCAN Fermi sheets at 0 K, with their orbits in a magnetic field, in our DFT code, 2 runs (15 atoms): 101 to 316 s each on 16 vCPUs (AMD EPYC).", "PBEsol Fermi sheets at 295 K, with their orbits in a magnetic field, in our DFT code, in which at least one calculation stopped for want of memory: 244 s on 16 vCPUs (Intel Xeon).", "PBEsol Fermi sheets at 295 K, with their orbits in a magnetic field, in our DFT code (15 atoms): 176 s on 16 vCPUs (AMD EPYC 9755).", "LAK Fermi sheets at 295 K, with their orbits in a magnetic field, in our DFT code (15 atoms): 711 s on 16 vCPUs (AMD EPYC 9755).", "HSE06 Fermi sheets at 295 K, with their orbits in a magnetic field, in our DFT code (15 atoms): 1,155 s on 16 vCPUs (Intel Xeon).", "r²SCAN with spin–orbit coupling Fermi sheets at 295 K, with their orbits in a magnetic field, in our DFT code, in which at least one calculation stopped for want of memory, 2 runs: 290 to 379 s each on 16 vCPUs (AMD EPYC, Intel Xeon).", "r²SCAN with spin–orbit coupling Fermi sheets at 295 K, with their orbits in a magnetic field, in our DFT code (15 atoms): 324 s on 32 vCPUs (AMD EPYC 9755).", "PBEsol Fermi sheets at 295 K, for the sum over their triangles, in our DFT code (15 atoms): 91 s on 16 vCPUs (AMD EPYC).", "r²SCAN with spin–orbit coupling Fermi sheets at 295 K, for the sum over their triangles, in our DFT code, in which at least one calculation stopped for want of memory: 293 s on 16 vCPUs (Intel Xeon).", "r²SCAN with spin–orbit coupling Fermi sheets at 295 K, for the sum over their triangles, in our DFT code (15 atoms): 195 s on 32 vCPUs (AMD EPYC)."]}